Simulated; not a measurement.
{"reaction": "[Y(C₂H₆O₇P₂)(H₂O)₆]⁺ ⇌ [Y(C₂H₅O₇P₂)(H₂O)₆] + H⁺", "what": "Loss of a proton from Y(III) with 1 × 1-hydroxyethane-1,1-diphosphonate, at a net charge of +1", "ligand": {"name": "1-hydroxyethane-1,1-diphosphonate", "as_a_neutral_molecule": "C₂H₈O₇P₂", "SMILES_without_its_movable_protons,_and_with_its_donors_numbered": "[O-:1]P([O-:2])(=[O:3])C(C)([O-:7])P([O-:4])([O-:5])=[O:6]"}, "about": "An equilibrium in water at 25 °C and infinite dilution, of the sort that decides what wet etches, cleans and polishes dissolve and keep in solution. A complex here has one central atom, and is given in its lowest form found, with whatever number of bound waters that has. Ions and ligands are crossed to fill series, so many of these species would really precipitate, polymerise or react further, or form too slowly to be seen, and none of that is considered.", "series": ["Loss of a proton from M(III) with 1 × 1-hydroxyethane-1,1-diphosphonate, at a net charge of +1", "Loss of a proton from Y(III) with 1 × L, at a net charge of +1", "Loss of a proton from Y(III) with n × 1-hydroxyethane-1,1-diphosphonate, at a net charge of +3 − 2n", "Loss of a proton from Y(III) with 1 × 1-hydroxyethane-1,1-diphosphonate, at a net charge of q"], "method": {"solvent": "There are two models of the water, both inside a continuum. The fuller one gives each solute 12 explicit outer waters, beyond any that are bound to its centre. The other has no outer waters. The continuum has no hydrogen bonds, and hydrates small or highly charged ions too weakly, so without outer waters a reaction that neutralises charge is often too favourable by many powers of ten.", "structures": "The learned potential OrbMol-v2, with a cheap continuum and corrections from DFT, searched the number of bound waters, the donors, the protons' places, the shape and the conformation. The lowest forms were then relaxed in B3LYP-D4 by PySCF, in C-PCM water with SMD's radii, with def2-SVP on H to F, def2-TZVP on heavier atoms (less the main groups' f functions), and diffuse functions on N, chalcogens and halogens. They were ranked by their free energy in ωB97M-V, the main method, less 8 kJ/mol for each bound water, which is our estimate of its gain from outer waters. The lowest was given outer waters, as were any close second and any likely form with one or two more bound waters, which may last only among outer ones. The lowest of those was then taken, by that method and the potential's vibrations, or by DFT's own where those were in doubt. It's used in every method. The model with no outer waters uses the form from which that cluster was begun, which needn't be its own lowest. Except under its clusters, a species is described below as it is with no outer waters.", "outer_waters": "The learned potential searched about 250 arrangements of the outer waters on that form, and B3LYP-D4 relaxed the whole of the likeliest cluster in which the solute keeps its protons and ligands. Its vibrations are from one-sided differences of DFT's forces, less the potential's estimate of their anharmonic error. A solute X has the chemical potential of X(H₂O)₁₂, less that of (H₂O)₁₂ at a twelfth of the liquid's concentration. One minimum so stands for the liquid's many arrangements. Bound waters may come off as it relaxes, which leaves more than 12 outer ones, and those further ones are subtracted at water's own chemical potential. The solute's conformation isn't searched again among the waters, so it may keep an inner hydrogen bond that they would really open. A free ligand, or an ion with only water's ligands, usually has the mean of two or three independent searches. Any CCSD(T) value with outer waters is ωB97M-V's, plus what CCSD(T) changes in the reaction without them, in which each proton is for this counted as H₃O⁺ less H₂O. There is none if a species has another form among the waters.", "free_energies": "All methods share the terms for nuclear motion: a rigid rotor with B3LYP-D4's unscaled harmonic vibrations, from differences of its forces, with Grimme's free-rotor entropy for modes under about 100 cm⁻¹. Small imaginary wavenumbers, which waters' nearly free turns often give, count as real. The terms include the spin's multiplicity and the symmetry number, which for a complex and its clusters is that of its donors on the nearest ideal polyhedron, halved if it's chiral and its ligand isn't. A linear complex has the whole molecule's, if that is larger. Other forms, conformers and orbital degeneracy aren't counted. Solutes are at 1 mol/L, and water is the pure liquid.", "energies": "Final energies are single points by PySCF, in the def2-TZVPD basis with density fitting, in SMD's continuum of water at 25 °C, with SMD18's radii for Br and I and at least 2 Å for each metal. Elements past Kr have def2's scalar-relativistic core potentials, and there is no other relativity, no spin–orbit coupling and no counterpoise correction. The second continuum is C-PCM, with 1.2 times the van der Waals radii (1.32 Å for H, and at least 2.4 Å for metals) and no surface tensions. The values in a vacuum are on the same structures. There most ions with two or more negative charges don't bind their last electrons, which only the basis holds in.", "water": "With outer waters, a water molecule's chemical potential is the step from (H₂O)₁₂ to (H₂O)₁₃, by the means of about 16 searches of each. Without them, it's that of one molecule in the continuum, at 55.34 mol/L.", "protons": "With outer waters, the proton's chemical potential is calculated, as the step from (H₂O)₁₂ to H⁺(H₂O)₁₂. Without them it isn't calculated: its hydration free energy is −1112.5 kJ/mol, which Tissandier and colleagues derived from measurements (as given by Kelly, Cramer and Truhlar, J. Phys. Chem. B 111, 408).", "properties": "Charges, spins and Wiberg's bond orders are of ωB97M-V's orbitals in SMD, in intrinsic atomic orbitals that are built on the free atoms' Hartree–Fock orbitals. The frontier levels are that calculation's too, where the lowest empty one is often a diffuse state, and the dipole is about the centre of mass.", "tests": "Of 464 species that were searched again with twice the starts, 13 came out over 14 kJ/mol lower with outer waters, which is 2.5 powers of ten in a constant, and 13 as much higher. The largest fall was 25 kJ/mol. Of 925 searches of outer waters on ions that had several, 1 ended over 25 kJ/mol above their middle one, or the lower of two. Such a stray is left out, but wouldn't be noticed in a complex with a ligand, which nearly always has only one. In 189 reactions with no outer waters, ωB97M-V/def2-QZVPPD was 2.9 kJ/mol from the main method on average (4.2% of their free energies' mean size). In 189 reactions with no outer waters, ωB97M-V by Psi4 was 0.9 kJ/mol from the main method on average (1.3% of their free energies' mean size).", "runs": "The runs below include those on rival forms, whose warnings needn't apply to the forms that are used."}, "results": [{"model": "with 12 outer waters", "equation": "[Y(C₂H₆O₇P₂)(H₂O)₆]⁺ ⇌ [Y(C₂H₅O₇P₂)(H₂O)₆] + H⁺", "known_error": "Against 183 pKa values of complexes and oxoacids that were measured, or follow from measured constants, ωB97M-V's values with 12 outer waters were 1.6 powers of ten off on average (26% of their mean size), with a mean error of −0.3. The other methods' average misses were: PBE0-D3(BJ) 2.2, r²SCAN-D4 2.6, CCSD(T) 2.1 (on 81). Between like-charged cases that differ only in the ion or the ligand, the 1548 changes were off by 55% of their measured mean size, and 90% of the 1221 of a power of ten or more had the right sign. Within one oxidation state, the 563 changes were off by 80% of their measured mean size, and 85% of the 362 of a power of ten or more had the right sign. The check of ωB97M-V, whose marks were 2 powers of ten, 50% and 85%, was missed. For the 50 with this case's charges, the mean error was −0.1, with a standard deviation of 2.5. For the 4 with this ligand, the mean error was +0.4. Too few have this ion to give an error for those.", "scatter": "Independent searches of one solute's outer waters scatter by about 6 kJ/mol, which here is a standard deviation of about 1.4 in the value.", "pKa": {"ωB97M-V": 3.5, "PBE0-D3(BJ)": 3.9, "r²SCAN-D4": 3.2}, "agreement": "The 3 methods agree in sign, and span 0.7, or 20% of ωB97M-V's value. They share the structures and the model of the water, whose errors aren't in that spread."}, {"model": "with no outer waters", "equation": "[Y(C₂H₆O₇P₂)(H₂O)₇]⁺ ⇌ [Y(C₂H₅O₇P₂)(H₂O)₆] + H₂O + H⁺", "known_error": "Against 184 pKa values of complexes and oxoacids that were measured, or follow from measured constants, ωB97M-V's values with no outer waters were 3.7 powers of ten off on average (61% of their mean size), with a mean error of −1.6. The other methods' average misses were: PBE0-D3(BJ) 3.7, r²SCAN-D4 3.6, LC-ωPBE-D3(BJ) 3.8, CCSD(T) 4.3 (on 98). Between like-charged cases that differ only in the ion or the ligand, the 1583 changes were off by 91% of their measured mean size, and 87% of the 1256 of a power of ten or more had the right sign. Within one oxidation state, the 564 changes were off by 118% of their measured mean size, and 85% of the 363 of a power of ten or more had the right sign. The check of ωB97M-V, whose marks were 2 powers of ten, 50% and 85%, was missed. For the 50 with this case's charges, the mean error was −2.6, with a standard deviation of 3.1. For the 4 with this ligand, the mean error was +0.4. Too few have this ion to give an error for those.", "pKa": {"ωB97M-V": 2.6, "PBE0-D3(BJ)": 4.0, "r²SCAN-D4": 3.6, "LC-ωPBE-D3(BJ)": 4.1}, "agreement": "The 4 methods agree in sign, and span 1.5, or 58% of ωB97M-V's value. They share the structures and the model of the water, whose errors aren't in that spread.", "in_another_continuum": {"ωB97M-V in C-PCM": 5.1}}], "free_energy's_parts_kJ_per_mol": {"ωB97M-V energy in a vacuum": 1250.7, "ωB97M-V SMD solvation": -42.7, "the protons' cited hydration": -1112.5, "B3LYP-D4 nuclear motion, with spin and symmetry": -81.0, "total with no outer waters": 14.6, "ωB97M-V change to the model with outer waters": 5.4, "total with 12 outer waters": 20.0}, "species": [{"species": "[Y(C₂H₆O₇P₂)(H₂O)₇]⁺", "spin": "singlet", "coordination_number": 9, "shape": "capped square antiprismatic", "bonds_to_the_centre": [{"donor": "phosphoryl O of C₂H₆O₇P₂", "B3LYP-D4_lengths_Å": [2.302, 2.36], "ωB97M-V_bond_orders": [0.43, 0.37]}, {"donor": "H₂O", "B3LYP-D4_lengths_Å": [2.445, 2.447, 2.456, 2.47, 2.481, 2.51, 2.565], "ωB97M-V_bond_orders": [0.29, 0.29, 0.29, 0.28, 0.27, 0.25, 0.22]}], "ωB97M-V_charges_e": {"Y": 1.39, "C₂H₆O₇P₂": -1.31, "H₂O, on average": 0.13}, "the_ligands'_movable_protons_are_on": {"phosphoryl O": 2, "alcohol O": 1}, "most_positive_proton": {"on": "O", "ωB97M-V_charge_e": 0.437, "B3LYP-D4_bond_length_Å": 0.973}, "ωB97M-V_levels_eV": {"highest filled": -9.929, "lowest empty": 0.435}, "ωB97M-V_dipole_D": 27.22, "ωB97M-V_SMD_solvation_energy_kJ_per_mol": -481.2, "B3LYP-D4_zero_point_energy_kJ_per_mol": 733.6, "symmetry_number": 0.5, "searched": {"relaxations by the learned potential": 308, "constitutions ranked by DFT": 32, "forms that DFT began to relax": 9}, "other_forms": [{"form": "[Y(C₂H₆O₇P₂)(H₂O)₆]⁺", "spin": "singlet", "shape": "square antiprismatic", "donors": {"phosphoryl O of C₂H₆O₇P₂": 2, "H₂O": 6}, "the_ligands'_movable_protons_are_on": {"phosphoryl O": 2, "alcohol O": 1}, "free_energy_above_it_with_no_outer_waters_kJ_per_mol": {"ωB97M-V": -11.8, "PBE0-D3(BJ)": -17.0, "r²SCAN-D4": -10.5, "LC-ωPBE-D3(BJ)": -18.7}}, {"form": "[Y(C₂H₆O₇P₂)(H₂O)₅]⁺", "spin": "singlet", "shape": "capped trigonal prismatic", "donors": {"phosphoryl O of C₂H₆O₇P₂": 2, "H₂O": 5}, "the_ligands'_movable_protons_are_on": {"phosphoryl O": 2, "alcohol O": 1}, "free_energy_above_it_with_no_outer_waters_kJ_per_mol": {"ωB97M-V": -9.3, "PBE0-D3(BJ)": -19.2, "r²SCAN-D4": -6.9, "LC-ωPBE-D3(BJ)": -21.8}}], "B3LYP-D4_harmonic_wavenumbers_cm⁻¹": "26 50 60 69 86 95 101 111 116 120 123 133 136 145 146 156 160 166 174 175 186 198 201 205 210 214 220 227 231 234 237 248 249 254 261 268 277 284 298 304 314 324 334 339 343 357 390 404 415 433 445 451 452 472 476 492 497 503 518 531 540 545 593 606 637 784 814 831 839 864 925 976 1043 1060 1092 1102 1107 1136 1171 1211 1306 1382 1434 1442 1556 1563 1564 1568 1587 1599 1606 3042 3128 3147 3401 3419 3459 3694 3721 3741 3745 3751 3763 3764 3802 3806 3810 3823 3830 3840 3844", "B3LYP-D4_atoms_Å": "Y 0.000 0.000 0.000; O 2.138 -0.650 -0.759; P 3.028 -1.748 -0.220; O 4.413 -1.760 -1.022; O 3.358 -1.687 1.247; C 2.194 -3.362 -0.544; C 3.164 -4.539 -0.458; O 1.617 -3.266 -1.861; P 0.806 -3.517 0.683; O 0.023 -2.216 0.624; O 0.037 -4.776 0.468; O 1.559 -3.611 2.102; H 3.664 -4.571 0.520; H 2.619 -5.485 -0.599; H 3.929 -4.452 -1.242; O -0.812 1.439 -1.851; O -2.372 -0.428 -0.412; O -1.349 -0.490 2.127; O -0.936 2.047 0.960; O 1.429 0.138 2.011; O 1.598 1.921 -0.236; O -0.183 -1.200 -2.135; H 4.328 -1.655 -1.986; H 1.268 -4.137 -2.117; H 2.253 -2.911 2.163; H -0.808 2.399 -1.715; H -0.377 1.291 -2.705; H -2.923 -0.363 0.384; H -2.761 0.185 -1.056; H -0.861 -0.142 2.890; H -1.143 -1.443 2.117; H -1.529 1.954 1.722; H -0.295 2.731 1.210; H 1.819 1.020 2.110; H 2.196 -0.475 1.903; H 2.373 1.443 -0.581; H 1.399 2.605 -0.893; H 0.420 -1.981 -2.100; H -1.065 -1.554 -2.323", "its_clusters_with_outer_waters": [{"its_form_in_this_cluster": {"form": "[Y(C₂H₆O₇P₂)(H₂O)₆]⁺", "spin": "singlet", "shape": "square antiprismatic", "donors": {"phosphoryl O of C₂H₆O₇P₂": 2, "H₂O": 6}, "the_ligands'_movable_protons_are_on": {"phosphoryl O": 2, "alcohol O": 1}}, "hydrogen_bonds_given_to_the_outer_waters": 11, "hydrogen_bonds_taken_from_them": 9, "ωB97M-V_charge_on_them_e": 0.33, "B3LYP-D4_bonds_to_the_centre_Å": {"phosphoryl O of C₂H₆O₇P₂": [2.29, 2.349], "H₂O": [2.42, 2.432, 2.435, 2.446, 2.457, 2.464]}, "ωB97M-V_chemical_potential_less_that_with_no_outer_waters_kJ_per_mol": -34.9}], "the_first_cluster's_B3LYP-D4_atoms_Å": "Y 0.000 0.000 0.000; O 2.119 -0.855 -0.547; P 2.906 -1.996 0.084; O 4.266 -2.207 -0.673; O 3.172 -1.841 1.564; C 1.889 -3.537 -0.121; C 2.722 -4.806 0.064; O 1.321 -3.498 -1.442; P 0.523 -3.423 1.138; O -0.154 -2.084 0.937; O -0.374 -4.629 1.084; O 1.283 -3.459 2.545; H 3.234 -4.811 1.036; H 2.075 -5.694 0.005; H 3.478 -4.868 -0.732; O -1.298 1.154 -1.686; O -2.369 -0.602 0.251; O -1.182 0.173 3.579; O -1.032 1.750 1.362; O 1.246 0.113 2.123; O 1.362 1.943 -0.533; O -0.167 -1.332 -2.032; H 4.319 -1.940 -1.668; H 0.557 -4.132 -1.535; H 2.061 -2.842 2.509; H -1.739 1.998 -1.440; H -0.834 1.282 -2.537; H -2.638 -1.002 1.125; H -2.981 0.134 0.094; H -0.289 -0.057 3.249; H -1.764 -0.569 3.304; H -1.270 1.289 2.207; H -0.500 2.534 1.646; H 1.724 0.978 2.205; H 1.959 -0.565 2.100; H 1.941 1.784 -1.309; H 0.911 2.810 -0.683; H 0.454 -2.090 -1.889; H -1.059 -1.746 -2.117; O 2.684 -3.516 -3.853; H 2.000 -3.303 -4.505; H 2.212 -3.550 -2.988; O -3.013 -1.697 2.605; H -2.926 -2.689 2.555; H -3.915 -1.525 2.913; O -1.004 -4.884 -1.571; H -0.949 -4.972 -0.592; H -1.607 -4.121 -1.696; O 0.388 0.589 -3.873; H 0.190 -0.247 -3.385; H 0.181 0.415 -4.803; O 2.589 2.474 1.944; H 2.403 2.336 0.991; H 1.908 3.136 2.189; O 4.424 -1.556 -3.143; H 3.955 -0.693 -3.168; H 3.792 -2.211 -3.537; O -2.428 3.294 -0.443; H -2.218 2.784 0.371; H -3.356 3.564 -0.381; O -2.758 -4.368 2.352; H -1.886 -4.506 1.901; H -2.677 -4.826 3.202; O 2.862 0.740 -2.608; H 2.638 0.089 -1.899; H 2.082 0.719 -3.206; O 0.321 4.061 2.025; H 0.280 4.414 1.106; H -0.136 4.705 2.586; O -2.596 -2.522 -1.748; H -2.690 -1.891 -0.997; H -3.360 -2.369 -2.324; O 0.083 4.359 -0.682; H 0.278 5.060 -1.322; H -0.882 4.175 -0.747"}, {"species": "[Y(C₂H₅O₇P₂)(H₂O)₆]", "spin": "singlet", "coordination_number": 8, "shape": "square antiprismatic", "bonds_to_the_centre": [{"donor": "phosphoryl O of C₂H₅O₇P₂", "B3LYP-D4_lengths_Å": [2.254, 2.307], "ωB97M-V_bond_orders": [0.49, 0.42]}, {"donor": "H₂O", "B3LYP-D4_lengths_Å": [2.401, 2.436, 2.437, 2.437, 2.458, 2.46], "ωB97M-V_bond_orders": [0.32, 0.3, 0.29, 0.28, 0.28, 0.28]}], "ωB97M-V_charges_e": {"Y": 1.39, "C₂H₅O₇P₂": -2.2, "H₂O, on average": 0.13}, "the_ligands'_movable_protons_are_on": {"phosphoryl O": 1, "alcohol O": 1}, "most_positive_proton": {"on": "O", "ωB97M-V_charge_e": 0.431, "B3LYP-D4_bond_length_Å": 0.97}, "ωB97M-V_levels_eV": {"highest filled": -9.501, "lowest empty": 0.449}, "ωB97M-V_dipole_D": 37.76, "ωB97M-V_SMD_solvation_energy_kJ_per_mol": -493.0, "B3LYP-D4_zero_point_energy_kJ_per_mol": 635.5, "symmetry_number": 1.0, "searched": {"relaxations by the learned potential": 308, "constitutions ranked by DFT": 32, "forms that DFT began to relax": 9}, "other_forms": [{"form": "[Y(C₂H₅O₇P₂)(H₂O)₅]", "spin": "singlet", "shape": "dodecahedral", "donors": {"phosphoryl O of C₂H₅O₇P₂": 3, "H₂O": 5}, "the_ligands'_movable_protons_are_on": {"phosphoryl O": 1, "alcohol O": 1}, "free_energy_above_it_with_no_outer_waters_kJ_per_mol": {"ωB97M-V": -5.5, "PBE0-D3(BJ)": -2.9, "r²SCAN-D4": 0.4, "LC-ωPBE-D3(BJ)": -8.5}}, {"form": "[Y(C₂H₅O₇P₂)(H₂O)₄]", "spin": "singlet", "shape": "capped trigonal prismatic", "donors": {"phosphoryl O of C₂H₅O₇P₂": 3, "H₂O": 4}, "the_ligands'_movable_protons_are_on": {"phosphoryl O": 1, "alcohol O": 1}, "free_energy_above_it_with_no_outer_waters_kJ_per_mol": {"ωB97M-V": 6.0, "PBE0-D3(BJ)": 4.5, "r²SCAN-D4": 12.9, "LC-ωPBE-D3(BJ)": -1.0}}], "B3LYP-D4_harmonic_wavenumbers_cm⁻¹": "27 42 46 70 82 96 100 114 120 122 128 133 142 154 158 162 171 176 187 195 208 218 227 231 235 244 249 264 267 271 273 278 287 296 297 303 312 314 332 342 348 353 366 405 444 453 457 460 464 475 496 507 536 545 548 555 583 630 783 825 894 911 950 978 983 1007 1039 1081 1100 1128 1137 1158 1350 1380 1434 1442 1554 1562 1569 1576 1593 1596 2904 3038 3120 3144 3213 3536 3750 3755 3759 3760 3765 3809 3810 3836 3838 3839 3846", "B3LYP-D4_atoms_Å": "Y 0.000 0.000 0.000; O -1.849 0.636 -1.224; P -2.039 1.954 -1.965; O -0.952 2.322 -2.937; O -3.401 1.853 -2.826; C -2.361 3.297 -0.753; C -2.483 4.643 -1.467; O -3.625 2.971 -0.137; P -1.044 3.318 0.608; O 0.004 2.240 0.243; O -0.441 4.696 0.708; O -1.854 2.870 1.838; H -3.279 4.605 -2.227; H -2.732 5.428 -0.739; H -1.542 4.915 -1.963; O -1.473 -1.920 -0.295; O 2.255 0.552 0.741; O -1.461 0.307 1.881; O 1.326 -1.800 -1.025; O 1.029 0.766 -2.071; O 0.622 -1.530 1.821; H -4.180 1.611 -2.298; H -3.414 2.788 0.803; H -2.366 -1.643 -0.555; H -1.588 -2.540 0.442; H 2.921 -0.153 0.752; H 2.672 1.300 0.284; H -1.701 1.288 1.949; H -2.298 -0.179 1.836; H 1.165 -2.708 -0.725; H 2.291 -1.693 -1.027; H 1.219 0.061 -2.708; H 0.389 1.382 -2.525; H -0.066 -1.690 2.486; H 1.008 -2.397 1.622", "forms_compared_with_outer_waters": {"about": "Each is from its own search, and as DFT left it. Their free energies are by ωB97M-V and the learned potential's vibrations, and are unsure by about 10 kJ/mol. ", "forms": [{"form": "[Y(C₂H₅O₇P₂)(H₂O)₆]", "spin": "singlet", "shape": "square antiprismatic", "donors": {"phosphoryl O of C₂H₅O₇P₂": 2, "H₂O": 6}, "the_ligands'_movable_protons_are_on": {"phosphoryl O": 1, "alcohol O": 1}, "free_energy_kJ_per_mol": 0}, {"form": "[Y(C₂H₅O₇P₂)(H₂O)₅]", "spin": "singlet", "shape": "dodecahedral", "donors": {"phosphoryl O of C₂H₅O₇P₂": 3, "H₂O": 5}, "the_ligands'_movable_protons_are_on": {"phosphoryl O": 1, "alcohol O": 1}, "free_energy_kJ_per_mol": 9}, {"form": "[Y(C₂H₅O₇P₂)(H₂O)₆]", "spin": "singlet", "shape": "dodecahedral", "donors": {"phosphoryl O of C₂H₅O₇P₂": 2, "H₂O": 6}, "the_ligands'_movable_protons_are_on": {"phosphoryl O": 1, "alcohol O": 1}, "free_energy_kJ_per_mol": 11}]}, "its_clusters_with_outer_waters": [{"hydrogen_bonds_given_to_the_outer_waters": 7, "hydrogen_bonds_taken_from_them": 7, "ωB97M-V_charge_on_them_e": 0.08, "B3LYP-D4_bonds_to_the_centre_Å": {"phosphoryl O of C₂H₅O₇P₂": [2.252, 2.355], "H₂O": [2.405, 2.412, 2.422, 2.444, 2.445, 2.481]}, "ωB97M-V_chemical_potential_less_that_with_no_outer_waters_kJ_per_mol": -45.6}], "the_first_cluster's_B3LYP-D4_atoms_Å": "Y 0.000 0.000 0.000; O -2.042 0.844 -0.814; P -2.371 2.280 -1.208; O -1.499 2.886 -2.280; O -3.881 2.297 -1.752; C -2.378 3.353 0.286; C -2.793 4.779 -0.081; O -3.356 2.806 1.199; P -0.696 3.299 1.152; O 0.134 2.197 0.476; O -0.039 4.655 1.028; O -1.089 2.874 2.577; H -3.811 4.780 -0.499; H -2.785 5.410 0.820; H -2.110 5.219 -0.818; O -1.520 -1.910 0.132; O 2.372 0.344 0.196; O -1.158 0.186 2.144; O 0.873 -1.758 -1.418; O 0.568 1.051 -2.096; O 0.999 -1.517 1.689; H -4.501 1.790 -1.163; H -2.879 2.643 2.040; H -1.766 -2.285 -0.726; H -2.374 -1.664 0.568; H 2.882 -0.378 0.591; H 2.921 0.694 -0.564; H -1.179 1.132 2.440; H -2.093 -0.109 2.081; H 0.187 -2.098 -2.043; H 1.616 -1.488 -2.004; H 0.496 0.515 -2.918; H -0.034 1.812 -2.242; H 0.346 -1.703 2.382; H 1.286 -2.385 1.362; O 2.710 -0.881 -3.368; H 3.261 -1.504 -3.866; H 1.966 -0.644 -3.964; O 0.243 -0.292 -4.511; H -0.431 0.405 -4.719; H -0.266 -1.075 -4.203; O 3.808 1.205 -1.872; H 3.440 2.084 -2.129; H 3.462 0.558 -2.525; O -3.636 -0.945 1.522; H -4.266 -0.333 1.073; H -4.166 -1.488 2.124; O -1.598 1.713 -4.829; H -1.511 2.182 -3.969; H -2.503 1.327 -4.771; O -4.172 0.770 -4.224; H -4.257 1.482 -3.563; H -3.910 0.005 -3.662; O -5.147 1.014 0.283; H -4.662 1.705 0.799; H -6.088 1.135 0.482; O 0.495 4.773 -1.711; H 0.395 4.821 -0.730; H -0.214 4.146 -1.975; O 2.910 3.745 -2.450; H 2.982 3.979 -3.387; H 2.020 4.087 -2.169; O -2.008 4.706 4.350; H -2.341 4.189 5.098; H -1.670 4.031 3.708; O -3.238 -1.073 -2.369; H -3.897 -1.544 -1.837; H -2.835 -0.402 -1.761; O -1.058 -2.401 -3.267; H -1.253 -3.280 -3.622; H -1.924 -2.012 -2.983"}], "run_times": ["a search by a learned potential (OrbMol-v2, with a cheap continuum), with single points and forces by B3LYP-D4 in C-PCM water in PySCF, 2 runs (41 to 42 atoms): 1,722 to 2,244 s each on 16 vCPUs (AMD EPYC).", "relaxation of the likeliest forms by B3LYP-D4 in C-PCM water, in PySCF, 2 runs (38 to 42 atoms): 2,213 to 3,409 s each on 16 vCPUs (AMD EPYC).", "a search by a learned potential (OrbMol-v2, with a cheap continuum), with single points by B3LYP-D4 in C-PCM water in PySCF (3 atoms): 18 s on 8 vCPUs (AMD EPYC).", "relaxation of the likeliest forms by B3LYP-D4 in C-PCM water, in PySCF (3 atoms): 17 s on 4 vCPUs (AMD EPYC).", "vibrations by B3LYP-D4 in C-PCM water, in PySCF (3 atoms): 5 s on 4 vCPUs (AMD EPYC).", "def2-TZVPD single points in PySCF, in four functionals in SMD water, and in ωB97M-V also in C-PCM and a vacuum (3 atoms): 11 s on 4 vCPUs (AMD EPYC).", "def2-TZVPD single points in PySCF, in four functionals in SMD water, and in ωB97M-V also in C-PCM and a vacuum, 4 runs (35 to 39 atoms): 924 to 1,413 s each on 16 vCPUs (AMD EPYC).", "def2-TZVPD single points in PySCF, in four functionals in SMD water, and in ωB97M-V also in C-PCM and a vacuum, 4 runs (29 to 33 atoms): 1,108 to 1,562 s each on 8 vCPUs (AMD EPYC).", "vibrations by B3LYP-D4 in C-PCM water, in PySCF, 8 runs (29 to 39 atoms): 1,029 to 3,157 s each on 32 vCPUs (AMD EPYC, Intel Xeon).", "a search of outer waters by a learned potential (OrbMol-v2, with a cheap continuum), 5 runs (68 to 75 atoms): 971 to 2,253 s each on 32 vCPUs (AMD EPYC, Intel Xeon).", "relaxation with outer waters by B3LYP-D4 in C-PCM water, in PySCF, 5 runs (68 to 75 atoms): 1,556 to 3,768 s each on 32 vCPUs (AMD EPYC).", "def2-TZVPD single points in PySCF, in three functionals in SMD water, 5 runs (68 to 75 atoms): 1,261 to 2,942 s each on 60 vCPUs (AMD EPYC, Intel Xeon).", "vibrations with outer waters by B3LYP-D4 in C-PCM water, in PySCF, 11 runs (71 to 75 atoms): 3,391 to 7,839 s each on 32 vCPUs (AMD EPYC, Intel Xeon).", "vibrations with outer waters in PySCF, with no result as it ran out of memory, 2 runs: 2,268 to 3,340 s each on 32 vCPUs (AMD EPYC).", "vibrations with outer waters by B3LYP-D4 in C-PCM water, in PySCF, 2 runs (75 atoms): 3,313 to 3,790 s each on 60 vCPUs (Intel Xeon).", "a search for forms with more bound waters by a learned potential (OrbMol-v2, with a cheap continuum), with single points by B3LYP-D4 in C-PCM water in PySCF (38 atoms): 183 s on 16 vCPUs (AMD EPYC)."]}